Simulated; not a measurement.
{"formula": "MgInRhO4", "space_group": "P4_122", "property": "electric field gradients and quadrupole couplings", "method": {"name": "r²SCAN", "program": "dft", "known_error": "In our tests on 74 crystals, 83 quadrupole couplings of various elements lay typically 10% from the measured ones, and within 25% four times in five, though small ones can be far off."}, "notes": ["The gradients are for atoms at rest. Vzz is the tensor's principal value of largest size. A coupling is the size of eQVzz/h, for the isotope's tabulated quadrupole moment Q (Stone, IAEA, INDC(NDS)-0833, 2021). A site's number counts its element's sites in the structure's order.", "Spin–orbit coupling is left out, which can move the gradients at and beside In. In our tests it moved some heavy elements' by next to nothing, and Bi's in Bi₂Se₃ by over half.", "The remaining notes are on the crystal's structure and ground state.", "The gap of an oxide of Zn, Cd, In or tetravalent Sn in r²SCAN is often half the real one."], "caution": "Some of these results are doubtful; see the notes after them.", "values": {"sites": {"Mg": {"Vzz_1e21_V_per_m2": -0.5, "asymmetry": 0.42, "isotope": "25Mg", "quadrupole_coupling_size_MHz": 2.4, "highest_NQR_line_MHz": 0.697}, "In": {"Vzz_1e21_V_per_m2": -3.67, "asymmetry": 0.73, "Vzz_axis": "at 35° to its shortest bond (to O)", "isotope": "115In", "quadrupole_coupling_size_MHz": 68.5, "highest_NQR_line_MHz": 10.9}, "Rh": {"Vzz_1e21_V_per_m2": 1.52, "asymmetry": 0.54}, "O1": {"Vzz_1e21_V_per_m2": 7.93, "asymmetry": 0.85, "isotope": "17O", "quadrupole_coupling_size_MHz": 4.91, "highest_NQR_line_MHz": 1.33}, "O2": {"Vzz_1e21_V_per_m2": -7.64, "asymmetry": 0.25, "isotope": "17O", "quadrupole_coupling_size_MHz": 4.73, "highest_NQR_line_MHz": 1.4}}}, "structure": {"cell": {"a": 6.128, "c": 8.687}, "sites": [["Mg", "4a", 0, 0.2445, 0], ["In", "4c", 0.2524, 0.2524, 0.375], ["Rh", "4b", 0.5, 0.2461, 0], ["O", "8d", 0.0214, 0.253, 0.7613], ["O", "8d", 0.2516, 0.4725, 0.9852]], "relaxed_in": "r²SCAN", "starting_structure": "a calculated one from the Open Quantum Materials Database"}, "ground_state": {"method": "r²SCAN", "program": "dft", "energy_above_hull_meV_per_atom": 9, "magnetic_order": "none"}, "notes_on_the_results": {"notes": ["By Löwdin's projections, In's p orbital along the axis of Vzz holds 0.41 electrons, and the two across it 0.40 each on average. These counts move charge from anions to cations, so they compare only between sites with like neighbours, and to about 0.03 electron. In our tests an imbalance of under 0.2 electron followed the gradient poorly.", "Where the asymmetry is near 1, Vzz's sign and axis say little."]}, "run_times": {"this_property": ["r²SCAN single point with electric field gradients (28 atoms, 108 k-points): 40 s on 4 vCPUs (AMD EPYC).", "r²SCAN single point (28 atoms, 108 k-points): 54 s on 4 vCPUs (AMD EPYC).", "Together these used 6.3 vCPU-minutes."]}}